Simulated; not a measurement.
{"formula": "NbIr2Te6", "space_group": "C2/m", "property": "relaxed structure and formation energy", "method": {"name": "r²SCAN+rVV10", "program": "our DFT code"}, "notes": ["A learned potential took the relaxation's first steps, and DFT finished it. No distortion of lower symmetry was looked for, except any that an order of spins or orbitals brings, so the crystal may be unstable against one.", "The values with spin–orbit coupling rest on a further run, with no atom moved. All the others leave it out. In our tests on six compounds, our DFT code and VASP differed by 0.01 eV per atom on average in the coupling's effect on the formation energy.", "The hull is built from a list of measured and predicted phases of these elements, in the same method. Most of those were relaxed by a learned potential and then loosely by DFT, which in a few left the potential's cell as it was.", "In our tests the cohesive energies of 22 transition metals missed by 0.4 eV per atom on average, and a compound carries its elements' errors in proportion.", "The states at the Fermi level are averaged over about 0.1 eV.", "A label such as Te1 counts that element's sites, in the structure's order.", "The formation energy is relative to fcc Ir, bcc Nb and trigonal Te.", "Our list of phases has no other structure of this formula, so none was compared."], "values": {"formation_energy_eV_per_atom": -0.338, "energy_above_hull_meV_per_atom": 88, "cohesive_energy_eV_per_atom": 4.45, "band_gap_eV": 0.0, "states_at_fermi_level_per_eV_per_atom": 0.46, "unenhanced_sommerfeld_coefficient_mJ_per_K2_per_mol_of_atoms": 1.09, "density_g_per_cm3": 9.05, "volume_Å3_per_atom": 25.35, "magnetic_order": "none", "formation_energy_with_spin_orbit_eV_per_atom": -0.326, "band_gap_with_spin_orbit_eV": 0.0, "states_at_fermi_level_with_spin_orbit_per_eV_per_atom": 0.47, "dimensions_of_bonding": 3, "is_polar": false, "nearest_neighbours_Å": {"Ir–Te": 2.64, "Nb–Te": 2.73}, "neighbours": {"Ir": "6 Te at 2.64 to 2.69 Å [IrTe₆ octahedron, angles 82 to 96°]", "Nb": "6 Te (2 at 2.73 and 4 at 2.79 Å) [NbTe₆ octahedron]", "Te1": "2 Ir at 2.65 Å and 1 Nb at 2.73 Å", "Te2": "3 Ir (2 at 2.66 and 1 at 2.69 Å)", "Te3": "1 Ir at 2.64 Å, 2 Nb at 2.79 Å and 1 Te at 3.02 Å"}, "shortest_distances_of_other_pairs_Å": {"Ir–Ir": 3.92, "Nb–Nb": 3.92}, "lowest_mixture_of_other_formulas": [{"formula": "NbIrTe4", "space_group": "Pmn2_1", "share_of_atoms": 0.667, "formation_energy_eV_per_atom": -0.469, "structure_is_from": "the Materials Project"}, {"formula": "IrTe2", "space_group": "C2/m", "share_of_atoms": 0.333, "formation_energy_eV_per_atom": -0.341, "structure_is_from": "the Materials Project"}], "energy_above_that_mixture_meV_per_atom": 88}, "structure": {"cell": {"a": 20.224, "b": 3.921, "c": 5.754, "beta": 90.75}, "sites": [["Ir", "4i", 0.3367, 0, 0.4783], ["Nb", "2a", 0, 0, 0], ["Te", "4i", 0.1201, 0, 0.7896], ["Te", "4i", 0.2165, 0, 0.2746], ["Te", "4i", 0.4518, 0, 0.6984]], "relaxed_in": "r²SCAN+rVV10", "before_relaxation": {"source": "a calculated one from the Open Quantum Materials Database", "space_group": "C2/m", "cell": {"a": 20.39, "b": 3.973, "c": 5.718, "beta": 90.71}, "sites": [["Ir", "4i", 0.3367, 0, 0.4784], ["Nb", "2a", 0, 0, 0], ["Te", "4i", 0.1201, 0, 0.7903], ["Te", "4i", 0.2163, 0, 0.2735], ["Te", "4i", 0.4519, 0, 0.6985]]}}, "notes_on_the_results": {"notes": ["Through its 6 Te, Ir shares edges with 4 Ir, and corners with 4 Nb. Through its 6 Te, Nb shares edges with 2 Nb, and corners with 8 Ir.", "No lower state came from starting with parallel or opposed spins. The first, coarse run had moments, which died in the relaxation."], "on_the_method": {"known_error": "On compounds with a large volume per atom in our tests, it missed measured formation enthalpies by 0.06 eV per atom and volumes by 1.7% on average. Its competing phases and elements may have used any of our builds. Put on one zero, their energies agreed within 0.13 meV per atom in nine of ten, but about one magnetic run in fifty ended in another state."}}, "run_times": {"relaxation_and_ground_state": ["The learned potential PET-MAD, first guess at the structure, which DFT may not use (9 atoms): 16 s on 4 vCPUs (AMD EPYC).", "Our DFT code, r²SCAN+rVV10 single point, 4 runs (9 atoms): from 10 s (160 k-points, light settings) to 15 s (48 k-points, spin-polarised) on 4 vCPUs (AMD EPYC), summing to 47 s.", "Our DFT code, r²SCAN+rVV10 single point, 9 runs: from 7 s (9 atoms, 144 k-points, spin-polarised, light settings) to 77 s (18 atoms, 80 k-points, spin-polarised, light settings) on 16 vCPUs, summing to 3.6 min.", "Our DFT code, r²SCAN+rVV10 relaxation, 2 runs (9 atoms, 160 k-points, spin-polarised, 7 steps): 24 to 25 s each on 16 vCPUs.", "Our DFT code, r²SCAN+rVV10 single point with band energies (9 atoms, 200 k-points, bands at 264 k-points): 19 s on 16 vCPUs (AMD EPYC).", "Our DFT code, r²SCAN+rVV10 single point with density of states (9 atoms, 100 k-points, 800-point k-mesh for the density of states): 8 s on 16 vCPUs (AMD EPYC).", "Our DFT code, r²SCAN+rVV10+SOC single point with density of states (9 atoms, 100 k-points, 800-point k-mesh for the density of states): 34 s on 16 vCPUs (AMD EPYC).", "Together these used 91 vCPU-minutes."]}}